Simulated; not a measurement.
{"fragment": "SiH3CH3", "formula": "SiCH6", "covered_by": "PF3*, 3 in the cell, or 3.1 a nm²", "face": "CsCl-type RuSi(110)", "about": "Part of a network of reactions for the thermal atomic layer deposition of RuSi on itself. The slab was cut from the crystal at rev-vdW-DF2's lattice (a = 2.931 Å), and is 6.3 Å thick, with its lowest 50% of atoms held and Ru and Si outermost. In rev-vdW-DF2 it had the lowest surface energy of 8 endings of 5 low-index faces that aren't polar, each in its smallest cell, at chemical potentials midway between those of the film's equilibria with its two neighbouring solids. In rev-vdW-DF2's tests of this slab with Cl, CO and an adatom, a finer k-mesh than the energies' moved an energy of adsorption by up to 0.03 eV (1.5%), a wider cell (where the site was the same) by 0.02 eV (1.1%), and more held layers by 0.04 eV (2.2%), where the percentages are of those energies' mean size. The film is taken to be this form of the crystal, though it may grow in another, or be amorphous.", "method": "Plane-wave PAW DFT in our DFT code. rev-vdW-DF2 made the structures and vibrations, from starts that learned potentials proposed, and r²SCAN+rVV10, optB88-vdW and RPBE are single points on those structures. optB88-vdW is close kin to rev-vdW-DF2, so their agreement shows little. RPBE has no dispersion, so it binds large fragments too weakly, to the slab and to each other. A star marks what is adsorbed. Energies are electronic, with no zero-point energy unless they say so. PET-MAD ran with D3 dispersion. The slab is Ru32Si32, with its lowest 32 atoms held, in a cell of 0.97 nm² by 27.5 Å, with a dipole correction. Its k-mesh is 2×2 shifted for structures and 3×3 for energies, which are extrapolated from a Gaussian smearing of 0.2 eV. Each energy had a search for lower electronic states. rev-vdW-DF2's also tested for a magnet, and the other methods have spin only where it found one. In a bond or a structure the slab's atoms are marked (s) and the layer's (l), and z is from the slab's highest atom under the layer alone. Atoms count as bonded within 1.22 times the sum of their covalent radii plus 0.1 Å, and hollows of different stacking aren't told apart. Wavenumbers are with the slab held still, so by the reduced mass the stretch of a bond to one of its atoms is too low, by up to about half where that atom is much the lighter. The layer is held still too, so the stretch of a heavy atom's bond to one of its light atoms can be several times too low. The layer's copies are spectators, and whatever the equation names is added to them. Every structure has that same count, which stay whole on the slab but are arranged anew, and its energy is taken against the layer alone, as its own search arranged it, which needn't be the lowest way. What is added can squeeze the spectators into the rest of a small cell, which can cost more than on a wide face at this coverage. Only a metal atom that is added, bare or in a complex, may bond to spectators, and not if one of its ligands is their like. Any other bond to one counts as another species, and so as another step. Whether such a layer would form, or last at a process's temperature, isn't tested here.", "the_layer_alone_in_rev-vdW-DF2": {"copies_by_their_bonds": {"P to 1 Ru": 3}}, "known_errors": ["Against 9 binding energies of H, O and small molecules on Ru, Rh and Ir, derived from measurements, the mean absolute error was 0.33 eV (29% of the mean size) in rev-vdW-DF2, 0.49 (43%) in r²SCAN+rVV10, 0.33 (29%) in optB88-vdW and 0.29 (25%) in RPBE. In rev-vdW-DF2, all of them were too strong. RPBE's error is mostly that of NH₃ and two alkanes, which it binds too weakly or not at all. In rev-vdW-DF2, 7 differences between them of over 0.2 eV (0.61 on average) were 25% off, and 100% had the right sign. So rev-vdW-DF2 missed our pass mark (0.2 eV and 25%, with differences under 50% off and 85% right in sign). Trends between faces are barely tested. No measured case had a halogen, a precursor or a large ligand, or was on Mo or a compound.", "That check is of clean faces. Among spectators only two values were checked, water's binding among O on Ru and CO's barrier to burning among O on Rh (with 0.44 of a layer, against the measured 0.5), and the mean absolute error was 0.18 eV (20% of the mean size) in rev-vdW-DF2, 0.33 (37%) in r²SCAN+rVV10, 0.18 (21%) in optB88-vdW and 0.27 (30%) in RPBE. These are too few for a pass.", "A lower arrangement may exist. A fragment that is no step's reactant has seldom had such a start.", "Of 161 random states and tops on covered faces, a search twice as long from another seed found one lower by over 0.1 eV for 29 (18%), by 1.12 eV at most, and only a higher one for 25. It found one for 1 of the 2 that had none.", "In 14 random cases with no spin in the narrower cells, VASP's r²SCAN+rVV10 gave the saddles' heights over their two ends within 0.008 eV of this program's on average (1.0% of their mean size), and 0.04 eV at worst."], "search": "The learned potential PET-MAD relaxed 56 starts, and then 32 changes to the lowest. The starts brought the free molecule down onto the layer or into a hole in it, or took its poses from the clean face, so a lower form may lie behind a barrier. Some were set aside, as it broke up (12 starts). Another learned potential relaxed the lowest again. DFT relaxed 6 of the proposed structures.", "reaction": "SiH3CH3(g) → SiH3CH3*", "its_energy_eV": {"covered": {"rev-vdW-DF2": -1.33, "r²SCAN+rVV10": -1.45, "optB88-vdW": -1.2, "RPBE": -0.3, "range": "1.15 eV, 107% of their mean size (0.25 eV without RPBE)", "signs": "agree"}, "clean": {"rev-vdW-DF2": -1.65, "r²SCAN+rVV10": -1.86, "optB88-vdW": -1.47, "RPBE": -0.89}}, "rise_from_the_clean_face_eV": {"rev-vdW-DF2": 0.32, "r²SCAN+rVV10": 0.41, "optB88-vdW": 0.26, "RPBE": 0.59, "range": "0.33 eV, 84% of their mean size (0.15 eV without RPBE)", "signs": "agree"}, "entrance": "PET-MAD pressed the molecule through the layer onto the slab and lifted it off in several ways, and DFT relaxed only the highest point of the lowest one or two, with the height of its centre held and springs that keep its bonds from stretching far, which can raise it. A point whose layer then moved by over 0.8 Å is passed over, so the easiest way in may be lower. It lay 4.3 Å from the slab, and at -0.15 eV against the free molecule in rev-vdW-DF2. So no clear barrier over the gas was seen, but the potential may hide one further in.", "in_rev-vdW-DF2": {"bonded": "Si to 2 Ru and 1 Si; H to 1 Ru (×2)", "bonded_on_the_clean_face": "Si to 2 Ru; H to 1 Ru (×2)", "bonds_to_the_slab_Å": {"Si5–Ru(s)": [2.43, 2.58], "Si5–Si(s)": [2.93], "H6–Ru(s)": [1.67], "H8–Ru(s)": [1.72]}, "own_bonds_Å": {"C1–H2": 1.1, "C1–H3": 1.1, "C1–H4": 1.1, "C1–Si5": 1.88, "Si5–H6": 1.85, "Si5–H7": 1.49, "Si5–H8": 1.71}, "bader_charge_e": 0.16, "bader_charges_e": {"C1": -0.71, "H2": 0.03, "H3": 0.04, "H4": 0.03, "Si5": 2.15, "H6": -0.27, "H7": -0.65, "H8": -0.44}, "work_function_eV": {"the_layer_alone": 5.3, "with_it": 4.92}, "wavenumbers_cm-1": "89 130 182 198 210 274 345 378 666 697 704 744 795 894 1171 1236 1397 1404 1626 1785 2143 2945 3020 3044", "to_the_nearest_spectators_Å": ["H4–F(l) 2.49", "H8–F(l) 2.51", "H7–P(l) 3.20"], "structure_Å": "C1 0.00 0.00 3.33; H2 -0.76 -0.48 3.97; H3 0.59 0.70 3.95; H4 0.66 -0.79 2.95; Si5 -0.92 0.90 1.97; H6 -1.95 -0.58 1.56; H7 -1.98 1.72 2.64; H8 0.18 2.15 1.62; Si(s) -2.51 2.10 -0.17; Ru(s) -1.61 -0.28 -0.04; Ru(s) 0.12 2.04 -0.09; F(l) 3.05 -1.48 3.03; F(l) 0.81 4.05 3.14; P(l) -3.37 4.57 2.20"}, "doubts": ["Some of these results are doubtful; see the notes after them."], "notes_on_the_results": {"doubts": ["On PET-MAD 12 of 56 starts of SiH3CH3* broke up, so it may split where it reaches the slab, as most of those starts put it in a ready hole in the layer. Its state is only the lowest that stayed whole.", "On PET-MAD 20 of 40 starts of SiH3CH3* on the clean face broke up, so it may split as it lands. Its state is only the lowest that stayed whole."]}, "run_times": ["a search for a fragment's layers with the learned potential PET-MAD (96 atoms): 1,677 s on 16 vCPUs (AMD EPYC).", "anneals by molecular dynamics, and relaxations with a learned potential, and not DFT (76 atoms): 158 s on one shared H100.", "relaxations with a learned potential, and not DFT, 2 runs (76 to 84 atoms): 1 to 2 s each on one shared H100.", "rev-vdW-DF2 relaxation of a slab in our DFT code, 11 runs (76 to 84 atoms): 56 to 311 s each on 16 vCPUs (AMD EPYC, Intel Xeon).", "rev-vdW-DF2 single point on a slab in our DFT code, with a search for lower electronic states, 6 runs (76 to 84 atoms): 41 to 528 s each on 16 vCPUs (AMD EPYC, Intel Xeon).", "a search for a fragment's poses with the learned potential PET-MAD (72 atoms): 350 s on 16 vCPUs (AMD EPYC).", "a search for a fragment's poses among spectators with the learned potential PET-MAD (84 atoms): 975 s on 16 vCPUs (Intel Xeon).", "r²SCAN+rVV10 single point on a slab in our DFT code, with a search for lower electronic states, 3 runs (76 to 84 atoms): 113 to 431 s each on 16 vCPUs (AMD EPYC, Intel Xeon).", "optB88-vdW single point on a slab in our DFT code, with a search for lower electronic states, 3 runs (76 to 84 atoms): 46 to 93 s each on 16 vCPUs (AMD EPYC, Intel Xeon).", "RPBE single point on a slab in our DFT code, with a search for lower electronic states, 3 runs (76 to 84 atoms): 29 to 109 s each on 16 vCPUs (AMD EPYC, Intel Xeon).", "rev-vdW-DF2 force constants of an adsorbate by finite differences in our DFT code, 2 runs (84 atoms): 303 to 650 s each on 16 vCPUs (AMD EPYC, Intel Xeon).", "rev-vdW-DF2 relaxation with a molecule's height held in our DFT code, with the learned potential PET-MAD choosing the steps, 2 runs (84 atoms): 114 to 301 s each on 16 vCPUs (Intel Xeon)."]}